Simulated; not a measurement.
{"formula": "US4Cl", "space_group": "P-1", "property": "Bader charges", "method": {"name": "r²SCAN+rVV10, with Bader's analysis of the density", "program": "our DFT code", "known_error": "In our tests on over 100 crystals, our DFT code's and VASP's mean charges of an element differed by 0.01 e in the median, and by about 0.3 e at most, in perchlorates, where our DFT code's match a calculation with all the electrons."}, "notes": ["A Bader charge is not an oxidation state: in a salt it's usually smaller, and in an alloy it also counts how the atoms share the space.", "Our own script averages the atoms' charges, and gives any maximum of the density on a bond between two like atoms of a non-metal or metalloid to those atoms.", "The values leave out spin–orbit coupling.", "The remaining notes are on the crystal's structure and ground state.", "A partly filled 5f shell has several states in r²SCAN, and a calculation can end in one that is up to 0.1 eV per atom above the lowest, with another gap and another ranking of the magnetic orders. An order of the 5f electrons can distort a crystal far more here than it really does: in our tests it strained a cubic one by 3.5%.", "The ground state's moments on uranium are the spins alone, without the orbital moments that spin–orbit coupling brings. The real moments on uranium, and their order, may be quite different, or they may vanish.", "r²SCAN puts the filled 5f levels of uranium too high and the empty ones too low, so the real gap may be much wider than r²SCAN's.", "With spin–orbit coupling a gap in r²SCAN+rVV10 is usually too narrow, so it needn't be nearer the real one than the gap without.", "r²SCAN+rVV10 can choose the wrong magnetic order, or give one to a crystal that really has none."], "caution": "The crystal's structure or ground state is in some doubt; see the notes after the results.", "values": {"mean_charges_e": {"U": 2.11, "S": -0.37, "Cl": -0.62}, "mean_basin_volumes_Å3": {"U": 17.4, "S": 24.7, "Cl": 24.5}}, "structure": {"cell": {"a": 3.734, "b": 5.786, "c": 6.961, "alpha": 75.71, "beta": 75.07, "gamma": 89.75}, "sites": [["U", "1a", 0, 0, 0], ["S", "2i", 0.3416, 0.0987, 0.27], ["S", "2i", 0.3972, 0.7466, 0.2791], ["Cl", "1c", 0, 0.5, 0]], "relaxed_in": "r²SCAN+rVV10", "starting_structure": "a guess, made by putting other elements into another crystal's structure, and relaxing or resizing it with learned potentials"}, "ground_state": {"method": "r²SCAN+rVV10", "program": "our DFT code", "energy_above_hull_meV_per_atom": 45, "magnetic_order": "antiferromagnetic", "kind_of_order_is_decided_in_this_method": false}, "notes_on_the_results": {"notes": ["The remaining notes are on the crystal's structure and ground state.", "The crystal's relaxation began in space group C2/c with 12 atoms in the primitive cell, and didn't keep that symmetry.", "The magnetic order is undecided, since the lowest states are too close to rank with confidence.", "The gap depends on the order: in r²SCAN+rVV10 and on the same k-points, another state, with a net moment of 1.0 μB per formula unit, has a gap that is 0.16 eV narrower."]}, "run_times": {"this_property": ["Our DFT code, r²SCAN+rVV10 single point with Bader charges (24 atoms, 192 k-points, spin-polarised): 5.4 min on 16 vCPUs (Intel Xeon)."]}}